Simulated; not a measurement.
{"material": "amorphous Y₀.₈Al₀.₂O₁.₅ on GaN", "family": "amorphous insulators on GaN and silicon carbide", "design": {"channel": "GaN", "host": "Y", "guest": "Al", "share": 0.2, "nitrogen": 0}, "what": "one periodic stack of amorphous Y₀.₈Al₀.₂O₁.₅ and GaN(0001), with two interfaces", "formula": "Al9Ga120Y35H18N120O75", "method": "Quenched from the melt with the learned potential PET-MAD, and partly relaxed in r²SCAN with the channel's inner planes held. The barriers use this stack's line-up, HSE06 edges for the channel, and dielectric-dependent PBE0 edges for the vibrating glass. The channel is two mirrored halves, whose backs are capped with hydrogen and face each other across a gap.", "check_against_measurements": {"summary": "Barriers for holes were compared with 18 photoemission values from three groups, mostly of simple oxides on GaN. A change of insulator within one group's values was 0.63 eV off, against 1.03 eV for predicting no change, but among the metal oxides alone it was hardly better than predicting no change. Barriers for electrons failed the same check (1.6 eV off, no better than no change), and oxynitrides, the interface's own dipole and the other properties are unchecked.", "properties": {"barrier for holes": {"bar": "missed, with an error in a change of 0.63 eV, where 0.5 was allowed and predicting no change gives 1.03", "least_change_taken_as_resolved": "0.65 eV"}}, "failed": {"barrier for electrons": "an error in a change of 1.63 eV, against a bar of 0.50 and 1.60 for predicting no change"}}, "known_limit": "Against 12 measured cases on GaN and SiC, ten of this method's conduction edges were within about 0.8 eV, as often high as low. MgO's was about 3 eV too low, and that of an oxide of Al and Ti 1.5 eV too high. So a change in the barrier for electrons between insulators was no better than predicting none.", "caveats": ["By our own rule, a cell is partly crystallised if its cations' strongest Bragg peak is over half a perfect crystal's. Glassy ones have 0.15 to 0.4 of it, and some lie between.", "The hybrid's gaps of these glasses can miss those of real films by about 2 eV either way. Silica's is 9.9 eV against a measured 8.9 (Afanas'ev and Stesmans, 2000), and MgO's barriers on GaN are 2.3 eV for holes and 0.1 for electrons, against a measured 1.2 and 2.8 (Supardan and colleagues, 2019)."], "quench_ps": 13.8, "partly_crystallised": false, "strongest_bragg_peak_of_the_cations": 0.361, "barriers_ev": {"electrons": 2.254, "holes": 0.685}, "r2scan_gap_at_one_k_point_ev": 2.303, "largest_force_left_ev_angstrom": 0.099, "structure_from_learned_potential": {"lattice_angstrom": [[9.567, 5.524, 0.0], [-9.567, 5.524, 0.0], [0.0, 0.0, 47.34]], "sites_fractional": [["Ga", 0.9998, 0.5032, 0.593], ["Ga", 0.1633, 0.8361, 0.5933], ["Ga", 0.0019, 0.9999, 0.593], ["Ga", 0.1707, 0.341, 0.5934], ["Ga", 0.3351, 0.6747, 0.5945], ["Ga", 0.3341, 0.1679, 0.5845], ["Ga", 0.5008, 0.5073, 0.5939], ["Ga", 0.6675, 0.8356, 0.5928], ["Ga", 0.5087, 0.0053, 0.5907], ["Ga", 0.6693, 0.3343, 0.5936], ["Ga", 0.8351, 0.6696, 0.5931], ["Ga", 0.834, 0.171, 0.591], ["N", 0.167, 0.6713, 0.5799], ["N", 0.3348, 0.0003, 0.5789], ["N", 0.1675, 0.1706, 0.5794], ["N", 0.336, 0.5074, 0.5797], ["N", 0.5019, 0.8354, 0.5786], ["N", 0.5015, 0.338, 0.58], ["N", 0.6682, 0.6681, 0.5794], ["N", 0.8363, 0.0032, 0.5792], ["N", 0.6698, 0.173, 0.5775], ["N", 0.8316, 0.5018, 0.5794], ["N", 0.9997, 0.8344, 0.5784], ["N", 0.0032, 0.3373, 0.5789], ["Ga", 0.1669, 0.6668, 0.5384], ["Ga", 0.3332, 0.9976, 0.5369], ["Ga", 0.1643, 0.1672, 0.5371], ["Ga", 0.3338, 0.5015, 0.5384], ["Ga", 0.5001, 0.8324, 0.5378], ["Ga", 0.5029, 0.3365, 0.5374], ["Ga", 0.6674, 0.6672, 0.5382], ["Ga", 0.8332, 0.9999, 0.538], ["Ga", 0.6674, 0.1679, 0.537], ["Ga", 0.8335, 0.5005, 0.5381], ["Ga", 0.9997, 0.833, 0.5377], ["Ga", 0.0005, 0.3342, 0.5379], ["N", 0.0, 0.5, 0.5243], ["N", 0.1667, 0.8333, 0.5243], ["N", 0.0, 0.0, 0.5243], ["N", 0.1667, 0.3333, 0.5243], ["N", 0.3333, 0.6667, 0.5243], ["N", 0.3333, 0.1667, 0.5243], ["N", 0.5, 0.5, 0.5243], ["N", 0.6667, 0.8333, 0.5243], ["N", 0.5, 0.0, 0.5243], ["N", 0.6667, 0.3333, 0.5243], ["N", 0.8333, 0.6667, 0.5243], ["N", 0.8333, 0.1667, 0.5243], ["Ga", 0.0, 0.5, 0.483], ["Ga", 0.1667, 0.8333, 0.483], ["Ga", 0.0, 0.0, 0.483], ["Ga", 0.1667, 0.3333, 0.483], ["Ga", 0.3333, 0.6667, 0.483], ["Ga", 0.3333, 0.1667, 0.483], ["Ga", 0.5, 0.5, 0.483], ["Ga", 0.6667, 0.8333, 0.483], ["Ga", 0.5, 0.0, 0.483], ["Ga", 0.6667, 0.3333, 0.483], ["Ga", 0.8333, 0.6667, 0.483], ["Ga", 0.8333, 0.1667, 0.483], ["N", 0.1667, 0.6667, 0.4694], ["N", 0.3333, 1.0, 0.4694], ["N", 0.1667, 0.1667, 0.4694], ["N", 0.3333, 0.5, 0.4694], ["N", 0.5, 0.8333, 0.4694], ["N", 0.5, 0.3333, 0.4694], ["N", 0.6667, 0.6667, 0.4694], ["N", 0.8333, 1.0, 0.4694], ["N", 0.6667, 0.1667, 0.4694], ["N", 0.8333, 0.5, 0.4694], ["N", 0.0, 0.8333, 0.4694], ["N", 1.0, 0.3333, 0.4694], ["Ga", 0.1667, 0.6667, 0.4281], ["Ga", 0.3333, 1.0, 0.4281], ["Ga", 0.1667, 0.1667, 0.4281], ["Ga", 0.3333, 0.5, 0.4281], ["Ga", 0.5, 0.8333, 0.4281], ["Ga", 0.5, 0.3333, 0.4281], ["Ga", 0.6667, 0.6667, 0.4281], ["Ga", 0.8333, 1.0, 0.4281], ["Ga", 0.6667, 0.1667, 0.4281], ["Ga", 0.8333, 0.5, 0.4281], ["Ga", 0.0, 0.8333, 0.4281], ["Ga", 1.0, 0.3333, 0.4281], ["N", 0.0, 0.5, 0.4146], ["N", 0.1667, 0.8333, 0.4146], ["N", 0.0, 0.0, 0.4146], ["N", 0.1667, 0.3333, 0.4146], ["N", 0.3333, 0.6667, 0.4146], ["N", 0.3333, 0.1667, 0.4146], ["N", 0.5, 0.5, 0.4146], ["N", 0.6667, 0.8333, 0.4146], ["N", 0.5, 0.0, 0.4146], ["N", 0.6667, 0.3333, 0.4146], ["N", 0.8333, 0.6667, 0.4146], ["N", 0.8333, 0.1667, 0.4146], ["Ga", 0.0, 0.5, 0.3732], ["Ga", 0.1667, 0.8333, 0.3732], ["Ga", 0.0, 0.0, 0.3732], ["Ga", 0.1667, 0.3333, 0.3732], ["Ga", 0.3333, 0.6667, 0.3732], ["Ga", 0.3333, 0.1667, 0.3732], ["Ga", 0.5, 0.5, 0.3732], ["Ga", 0.6667, 0.8333, 0.3732], ["Ga", 0.5, 0.0, 0.3732], ["Ga", 0.6667, 0.3333, 0.3732], ["Ga", 0.8333, 0.6667, 0.3732], ["Ga", 0.8333, 0.1667, 0.3732], ["N", 0.1667, 0.6667, 0.3597], ["N", 0.3333, 1.0, 0.3597], ["N", 0.1667, 0.1667, 0.3597], ["N", 0.3333, 0.5, 0.3597], ["N", 0.5, 0.8333, 0.3597], ["N", 0.5, 0.3333, 0.3597], ["N", 0.6667, 0.6667, 0.3597], ["N", 0.8333, 1.0, 0.3597], ["N", 0.6667, 0.1667, 0.3597], ["N", 0.8333, 0.5, 0.3597], ["N", 0.0, 0.8333, 0.3597], ["N", 1.0, 0.3333, 0.3597], ["H", 0.3333, 1.0, 0.3382], ["H", 0.1667, 0.1667, 0.3382], ["H", 0.3333, 0.5, 0.3382], ["H", 0.5, 0.8333, 0.3382], ["H", 0.6667, 0.6667, 0.3382], ["H", 0.6667, 0.1667, 0.3382], ["H", 0.8333, 0.5, 0.3382], ["H", 0.0, 0.8333, 0.3382], ["H", 1.0, 0.3333, 0.3382], ["Ga", 0.9993, 0.4987, 0.9996], ["Ga", 0.1744, 0.8406, 0.0014], ["Ga", 0.0102, 0.0011, 0.9977], ["Ga", 0.1681, 0.3359, 0.9996], ["Ga", 0.3369, 0.6678, 0.0072], ["Ga", 0.3405, 0.1749, 0.0006], ["Ga", 0.5035, 0.5066, 0.0002], ["Ga", 0.6734, 0.8307, 0.9983], ["Ga", 0.5001, 0.9993, 0.9982], ["Ga", 0.6627, 0.3336, 0.9984], ["Ga", 0.8385, 0.6704, 0.0014], ["Ga", 0.8328, 0.1652, 0.9992], ["N", 0.1684, 0.6682, 0.0133], ["N", 0.3409, 0.0056, 0.014], ["N", 0.17, 0.1699, 0.0133], ["N", 0.3332, 0.5, 0.0147], ["N", 0.5061, 0.8345, 0.0133], ["N", 0.5032, 0.3407, 0.0139], ["N", 0.6714, 0.6697, 0.0144], ["N", 0.8403, 0.0009, 0.0117], ["N", 0.6667, 0.1662, 0.0124], ["N", 0.8328, 0.4988, 0.0133], ["N", 0.0071, 0.8378, 0.0143], ["N", 0.9983, 0.3321, 0.013], ["Ga", 0.165, 0.6665, 0.0556], ["Ga", 0.3351, 0.0013, 0.0549], ["Ga", 0.1667, 0.1665, 0.0544], ["Ga", 0.3333, 0.498, 0.0559], ["Ga", 0.5032, 0.8358, 0.0552], ["Ga", 0.5009, 0.3343, 0.0548], ["Ga", 0.6673, 0.6673, 0.055], ["Ga", 0.835, 0.0003, 0.0538], ["Ga", 0.6669, 0.167, 0.054], ["Ga", 0.8324, 0.4993, 0.0545], ["Ga", 0.0006, 0.8346, 0.0551], ["Ga", 0.9995, 0.3327, 0.0545], ["N", 0.0, 0.5, 0.0684], ["N", 0.1667, 0.8333, 0.0684], ["N", 0.0, 0.0, 0.0684], ["N", 0.1667, 0.3333, 0.0684], ["N", 0.3333, 0.6667, 0.0684], ["N", 0.3333, 0.1667, 0.0684], ["N", 0.5, 0.5, 0.0684], ["N", 0.6667, 0.8333, 0.0684], ["N", 0.5, 0.0, 0.0684], ["N", 0.6667, 0.3333, 0.0684], ["N", 0.8333, 0.6667, 0.0684], ["N", 0.8333, 0.1667, 0.0684], ["Ga", 0.0, 0.5, 0.1097], ["Ga", 0.1667, 0.8333, 0.1097], ["Ga", 0.0, 0.0, 0.1097], ["Ga", 0.1667, 0.3333, 0.1097], ["Ga", 0.3333, 0.6667, 0.1097], ["Ga", 0.3333, 0.1667, 0.1097], ["Ga", 0.5, 0.5, 0.1097], ["Ga", 0.6667, 0.8333, 0.1097], ["Ga", 0.5, 0.0, 0.1097], ["Ga", 0.6667, 0.3333, 0.1097], ["Ga", 0.8333, 0.6667, 0.1097], ["Ga", 0.8333, 0.1667, 0.1097], ["N", 0.1667, 0.6667, 0.1232], ["N", 0.3333, 1.0, 0.1232], ["N", 0.1667, 0.1667, 0.1232], ["N", 0.3333, 0.5, 0.1232], ["N", 0.5, 0.8333, 0.1232], ["N", 0.5, 0.3333, 0.1232], ["N", 0.6667, 0.6667, 0.1232], ["N", 0.8333, 1.0, 0.1232], ["N", 0.6667, 0.1667, 0.1232], ["N", 0.8333, 0.5, 0.1232], ["N", 0.0, 0.8333, 0.1232], ["N", 1.0, 0.3333, 0.1232], ["Ga", 0.1667, 0.6667, 0.1646], ["Ga", 0.3333, 1.0, 0.1646], ["Ga", 0.1667, 0.1667, 0.1646], ["Ga", 0.3333, 0.5, 0.1646], ["Ga", 0.5, 0.8333, 0.1646], ["Ga", 0.5, 0.3333, 0.1646], ["Ga", 0.6667, 0.6667, 0.1646], ["Ga", 0.8333, 1.0, 0.1646], ["Ga", 0.6667, 0.1667, 0.1646], ["Ga", 0.8333, 0.5, 0.1646], ["Ga", 0.0, 0.8333, 0.1646], ["Ga", 1.0, 0.3333, 0.1646], ["N", 0.0, 0.5, 0.1781], ["N", 0.1667, 0.8333, 0.1781], ["N", 0.0, 0.0, 0.1781], ["N", 0.1667, 0.3333, 0.1781], ["N", 0.3333, 0.6667, 0.1781], ["N", 0.3333, 0.1667, 0.1781], ["N", 0.5, 0.5, 0.1781], ["N", 0.6667, 0.8333, 0.1781], ["N", 0.5, 0.0, 0.1781], ["N", 0.6667, 0.3333, 0.1781], ["N", 0.8333, 0.6667, 0.1781], ["N", 0.8333, 0.1667, 0.1781], ["Ga", 0.0, 0.5, 0.2194], ["Ga", 0.1667, 0.8333, 0.2194], ["Ga", 0.0, 0.0, 0.2194], ["Ga", 0.1667, 0.3333, 0.2194], ["Ga", 0.3333, 0.6667, 0.2194], ["Ga", 0.3333, 0.1667, 0.2194], ["Ga", 0.5, 0.5, 0.2194], ["Ga", 0.6667, 0.8333, 0.2194], ["Ga", 0.5, 0.0, 0.2194], ["Ga", 0.6667, 0.3333, 0.2194], ["Ga", 0.8333, 0.6667, 0.2194], ["Ga", 0.8333, 0.1667, 0.2194], ["N", 0.1667, 0.6667, 0.233], ["N", 0.3333, 1.0, 0.233], ["N", 0.1667, 0.1667, 0.233], ["N", 0.3333, 0.5, 0.233], ["N", 0.5, 0.8333, 0.233], ["N", 0.5, 0.3333, 0.233], ["N", 0.6667, 0.6667, 0.233], ["N", 0.8333, 1.0, 0.233], ["N", 0.6667, 0.1667, 0.233], ["N", 0.8333, 0.5, 0.233], ["N", 0.0, 0.8333, 0.233], ["N", 1.0, 0.3333, 0.233], ["H", 0.3333, 1.0, 0.2545], ["H", 0.1667, 0.1667, 0.2545], ["H", 0.3333, 0.5, 0.2545], ["H", 0.5, 0.8333, 0.2545], ["H", 0.6667, 0.6667, 0.2545], ["H", 0.6667, 0.1667, 0.2545], ["H", 0.8333, 0.5, 0.2545], ["H", 0.0, 0.8333, 0.2545], ["H", 1.0, 0.3333, 0.2545], ["Y", 0.8471, 0.1498, 0.811], ["Y", 0.3416, 0.4608, 0.9301], ["O", 0.7663, 0.8886, 0.7288], ["O", 0.2998, 0.4981, 0.7413], ["O", 0.1769, 0.355, 0.6319], ["O", 0.2237, 0.2446, 0.9126], ["Y", 0.792, 0.5517, 0.8746], ["O", 0.5053, 0.9657, 0.9601], ["O", 0.1223, 0.1858, 0.7439], ["O", 0.2276, 0.4206, 0.8622], ["O", 0.1365, 0.4828, 0.6868], ["O", 0.9623, 0.3229, 0.9051], ["Y", 0.5895, 0.521, 0.8072], ["Y", 0.0185, 0.6863, 0.9392], ["Y", 0.4844, 0.2513, 0.9225], ["O", 0.3027, 0.6246, 0.9156], ["O", 0.1739, 0.5232, 0.8098], ["O", 0.6229, 0.9635, 0.9113], ["Al", 0.2, 0.3936, 0.8254], ["Y", 0.0008, 0.3366, 0.6553], ["O", 0.1307, 0.7281, 0.899], ["Y", 0.3439, 0.8819, 0.6541], ["O", 0.6647, 0.1188, 0.8416], ["Y", 0.7641, 0.1287, 0.883], ["O", 0.1322, 0.8028, 0.8218], ["O", 0.7565, 0.9487, 0.8527], ["Y", 0.3259, 0.5319, 0.6623], ["Y", 0.5333, 0.2201, 0.8387], ["Al", 0.644, 0.158, 0.6525], ["O", 0.3489, 0.8456, 0.6997], ["Y", 0.4, 0.0796, 0.7169], ["O", 0.6534, 0.3173, 0.6324], ["Y", 0.4772, 0.4822, 0.7222], ["O", 0.6155, 0.1021, 0.726], ["O", 0.295, 0.0145, 0.9146], ["O", 0.6589, 0.074, 0.7833], ["O", 0.8627, 0.3521, 0.7943], ["O", 0.9356, 0.0662, 0.8948], ["O", 0.9606, 0.5306, 0.8543], ["Y", 0.0929, 0.3504, 0.7259], ["O", 0.5723, 0.5795, 0.7623], ["O", 0.1599, 0.9515, 0.7158], ["O", 0.0619, 0.2176, 0.8279], ["O", 0.0198, 0.7116, 0.6784], ["Al", 0.7767, 0.1854, 0.705], ["O", 0.3898, 0.8623, 0.803], ["O", 0.131, 0.7149, 0.7669], ["O", 0.8562, 0.7003, 0.9636], ["O", 0.1689, 0.3515, 0.9615], ["O", 0.02, 0.9394, 0.8585], ["Y", 0.9886, 0.0036, 0.7182], ["Al", 0.2354, 0.8736, 0.7881], ["O", 0.6401, 0.3167, 0.96], ["Y", 0.3581, 0.6124, 0.7809], ["O", 0.1608, 0.8625, 0.6321], ["O", 0.8189, 0.6868, 0.8018], ["Y", 0.0044, 0.5727, 0.808], ["Y", 0.1612, 0.1854, 0.8691], ["Y", 0.6901, 0.6511, 0.9341], ["O", 0.8141, 0.1447, 0.9581], ["O", 0.8271, 0.5381, 0.9182], ["Y", 0.2059, 0.8959, 0.8653], ["Y", 0.5643, 0.8687, 0.7115], ["O", 0.979, 0.4896, 0.6311], ["Y", 0.9885, 0.9004, 0.8124], ["O", 0.1928, 0.8611, 0.9623], ["Y", 0.4784, 0.3249, 0.6595], ["O", 0.651, 0.492, 0.6827], ["Al", 0.4947, 0.9464, 0.7728], ["Al", 0.8602, 0.9083, 0.8752], ["O", 0.7852, 0.7435, 0.891], ["Y", 0.1192, 0.5211, 0.8833], ["Y", 0.0245, 0.1766, 0.9346], ["O", 0.6767, 0.8309, 0.6312], ["O", 0.9941, 0.5056, 0.9611], ["Y", 0.8477, 0.5117, 0.6628], ["O", 0.5142, 0.6699, 0.6897], ["O", 0.5242, 0.0196, 0.6286], ["O", 0.8504, 0.6787, 0.6328], ["O", 0.3215, 0.1279, 0.8558], ["O", 0.3475, 0.1726, 0.962], ["O", 0.0558, 0.0164, 0.9583], ["Y", 0.3778, 0.8498, 0.9161], ["O", 0.5007, 0.508, 0.6331], ["O", 0.3428, 0.3651, 0.6847], ["Y", 0.3015, 0.2202, 0.7735], ["O", 0.5016, 0.5459, 0.9632], ["O", 0.337, 0.699, 0.6331], ["O", 0.659, 0.251, 0.8985], ["O", 0.4481, 0.2766, 0.7363], ["O", 0.8753, 0.3119, 0.732], ["O", 0.8875, 0.8609, 0.6767], ["Y", 0.7031, 0.8056, 0.7717], ["Y", 0.1413, 0.7522, 0.7189], ["O", 0.6708, 0.0318, 0.6775], ["O", 0.6858, 0.8434, 0.9591], ["O", 0.5356, 0.2921, 0.7947], ["O", 0.39, 0.8667, 0.8696], ["O", 0.004, 0.9845, 0.6313], ["O", 0.8719, 0.9843, 0.7914], ["O", 0.3357, 0.4031, 0.8028], ["O", 0.1852, 0.0086, 0.7887], ["O", 0.5058, 0.811, 0.756], ["O", 0.9427, 0.1658, 0.6926], ["Al", 0.662, 0.9799, 0.9472], ["O", 0.4713, 0.1269, 0.6714], ["Y", 0.6744, 0.6801, 0.6612], ["Y", 0.5338, 0.8704, 0.8384], ["Y", 0.6968, 0.2684, 0.7639], ["O", 0.544, 0.7098, 0.8106], ["O", 0.3688, 0.9807, 0.7589], ["Y", 0.8167, 0.3481, 0.935], ["Y", 0.8372, 0.0075, 0.654], ["Al", 0.2151, 0.0197, 0.9469], ["O", 0.5291, 0.4595, 0.9121], ["Al", 0.0005, 0.8306, 0.6515], ["O", 0.8193, 0.1695, 0.6299], ["O", 0.7861, 0.2955, 0.6759], ["O", 0.6212, 0.4365, 0.8469]]}, "structure_after_r2scan": {"lattice_angstrom": [[9.567, 5.524, 0.0], [-9.567, 5.524, 0.0], [0.0, 0.0, 47.34]], "sites_fractional": [["Ga", 0.9972, 0.4997, 0.5934], ["Ga", 0.1604, 0.833, 0.5936], ["Ga", 0.9995, 0.9967, 0.5934], ["Ga", 0.1679, 0.338, 0.5936], ["Ga", 0.3326, 0.6712, 0.5947], ["Ga", 0.3316, 0.165, 0.5847], ["Ga", 0.4982, 0.5041, 0.594], ["Ga", 0.6648, 0.8323, 0.5931], ["Ga", 0.5062, 0.0022, 0.5908], ["Ga", 0.667, 0.3311, 0.5937], ["Ga", 0.8325, 0.6664, 0.5933], ["Ga", 0.8309, 0.1675, 0.5913], ["N", 0.1646, 0.6684, 0.5801], ["N", 0.3321, 0.9973, 0.579], ["N", 0.1649, 0.1677, 0.5794], ["N", 0.3337, 0.5045, 0.5798], ["N", 0.4997, 0.8323, 0.5787], ["N", 0.4995, 0.3353, 0.5799], ["N", 0.6661, 0.6654, 0.5795], ["N", 0.8339, 0.0002, 0.5794], ["N", 0.6675, 0.17, 0.5775], ["N", 0.8298, 0.4993, 0.5795], ["N", 0.9974, 0.8317, 0.5786], ["N", 0.0004, 0.3343, 0.5791], ["Ga", 0.1666, 0.6665, 0.5387], ["Ga", 0.3329, 0.9971, 0.5371], ["Ga", 0.1638, 0.167, 0.5374], ["Ga", 0.3336, 0.5014, 0.5386], ["Ga", 0.4999, 0.832, 0.538], ["Ga", 0.5026, 0.3363, 0.5376], ["Ga", 0.6671, 0.6668, 0.5384], ["Ga", 0.833, 0.9996, 0.5383], ["Ga", 0.6673, 0.1676, 0.5372], ["Ga", 0.8333, 0.5003, 0.5384], ["Ga", 0.9993, 0.8326, 0.5379], ["Ga", 0.0001, 0.3339, 0.5381], ["N", 0.0, 0.5, 0.5243], ["N", 0.1667, 0.8333, 0.5243], ["N", 0.0, 0.0, 0.5243], ["N", 0.1667, 0.3333, 0.5243], ["N", 0.3333, 0.6667, 0.5243], ["N", 0.3333, 0.1667, 0.5243], ["N", 0.5, 0.5, 0.5243], ["N", 0.6667, 0.8333, 0.5243], ["N", 0.5, 0.0, 0.5243], ["N", 0.6667, 0.3333, 0.5243], ["N", 0.8333, 0.6667, 0.5243], ["N", 0.8333, 0.1667, 0.5243], ["Ga", 0.0, 0.5, 0.483], ["Ga", 0.1667, 0.8333, 0.483], ["Ga", 0.0, 0.0, 0.483], ["Ga", 0.1667, 0.3333, 0.483], ["Ga", 0.3333, 0.6667, 0.483], ["Ga", 0.3333, 0.1667, 0.483], ["Ga", 0.5, 0.5, 0.483], ["Ga", 0.6667, 0.8333, 0.483], ["Ga", 0.5, 0.0, 0.483], ["Ga", 0.6667, 0.3333, 0.483], ["Ga", 0.8333, 0.6667, 0.483], ["Ga", 0.8333, 0.1667, 0.483], ["N", 0.1667, 0.6667, 0.4694], ["N", 0.3333, 1.0, 0.4694], ["N", 0.1667, 0.1667, 0.4694], ["N", 0.3333, 0.5, 0.4694], ["N", 0.5, 0.8333, 0.4694], ["N", 0.5, 0.3333, 0.4694], ["N", 0.6667, 0.6667, 0.4694], ["N", 0.8333, 1.0, 0.4694], ["N", 0.6667, 0.1667, 0.4694], ["N", 0.8333, 0.5, 0.4694], ["N", 0.0, 0.8333, 0.4694], ["N", 1.0, 0.3333, 0.4694], ["Ga", 0.1667, 0.6667, 0.4281], ["Ga", 0.3333, 1.0, 0.4281], ["Ga", 0.1667, 0.1667, 0.4281], ["Ga", 0.3333, 0.5, 0.4281], ["Ga", 0.5, 0.8333, 0.4281], ["Ga", 0.5, 0.3333, 0.4281], ["Ga", 0.6667, 0.6667, 0.4281], ["Ga", 0.8333, 1.0, 0.4281], ["Ga", 0.6667, 0.1667, 0.4281], ["Ga", 0.8333, 0.5, 0.4281], ["Ga", 0.0, 0.8333, 0.4281], ["Ga", 1.0, 0.3333, 0.4281], ["N", 0.0, 0.5, 0.4146], ["N", 0.1667, 0.8333, 0.4146], ["N", 0.0, 0.0, 0.4146], ["N", 0.1667, 0.3333, 0.4146], ["N", 0.3333, 0.6667, 0.4146], ["N", 0.3333, 0.1667, 0.4146], ["N", 0.5, 0.5, 0.4146], ["N", 0.6667, 0.8333, 0.4146], ["N", 0.5, 0.0, 0.4146], ["N", 0.6667, 0.3333, 0.4146], ["N", 0.8333, 0.6667, 0.4146], ["N", 0.8333, 0.1667, 0.4146], ["Ga", 0.0, 0.5, 0.3732], ["Ga", 0.1667, 0.8333, 0.3732], ["Ga", 0.0, 0.0, 0.3732], ["Ga", 0.1667, 0.3333, 0.3732], ["Ga", 0.3333, 0.6667, 0.3732], ["Ga", 0.3333, 0.1667, 0.3732], ["Ga", 0.5, 0.5, 0.3732], ["Ga", 0.6667, 0.8333, 0.3732], ["Ga", 0.5, 0.0, 0.3732], ["Ga", 0.6667, 0.3333, 0.3732], ["Ga", 0.8333, 0.6667, 0.3732], ["Ga", 0.8333, 0.1667, 0.3732], ["N", 0.1667, 0.6667, 0.3597], ["N", 0.3333, 1.0, 0.3597], ["N", 0.1667, 0.1667, 0.3597], ["N", 0.3333, 0.5, 0.3597], ["N", 0.5, 0.8333, 0.3597], ["N", 0.5, 0.3333, 0.3597], ["N", 0.6667, 0.6667, 0.3597], ["N", 0.8333, 1.0, 0.3597], ["N", 0.6667, 0.1667, 0.3597], ["N", 0.8333, 0.5, 0.3597], ["N", 0.0, 0.8333, 0.3597], ["N", 1.0, 0.3333, 0.3597], ["H", 0.3333, 1.0, 0.3382], ["H", 0.1667, 0.1667, 0.3382], ["H", 0.3333, 0.5, 0.3382], ["H", 0.5, 0.8333, 0.3382], ["H", 0.6667, 0.6667, 0.3382], ["H", 0.6667, 0.1667, 0.3382], ["H", 0.8333, 0.5, 0.3382], ["H", 0.0, 0.8333, 0.3382], ["H", 1.0, 0.3333, 0.3382], ["Ga", 0.997, 0.4962, 0.9993], ["Ga", 0.1713, 0.8371, 0.0012], ["Ga", 0.0075, 0.9984, 0.9978], ["Ga", 0.1653, 0.3329, 0.9996], ["Ga", 0.3359, 0.6656, 0.0067], ["Ga", 0.3378, 0.1719, 0.0005], ["Ga", 0.5001, 0.5044, 1.0], ["Ga", 0.6713, 0.8284, 0.9988], ["Ga", 0.4976, 0.9967, 0.9982], ["Ga", 0.6607, 0.3316, 0.9984], ["Ga", 0.8356, 0.6668, 0.0011], ["Ga", 0.8299, 0.1622, 0.9991], ["N", 0.1668, 0.6657, 0.0131], ["N", 0.338, 0.0025, 0.0139], ["N", 0.1678, 0.1672, 0.0134], ["N", 0.3304, 0.4972, 0.0148], ["N", 0.5044, 0.8326, 0.0135], ["N", 0.5006, 0.3383, 0.0138], ["N", 0.6691, 0.6667, 0.0144], ["N", 0.8388, 0.9992, 0.012], ["N", 0.6645, 0.164, 0.0125], ["N", 0.831, 0.4965, 0.0134], ["N", 0.0041, 0.8346, 0.0141], ["N", 0.9958, 0.3296, 0.0129], ["Ga", 0.1649, 0.6663, 0.0552], ["Ga", 0.3348, 0.001, 0.0547], ["Ga", 0.1664, 0.1662, 0.0543], ["Ga", 0.3329, 0.4978, 0.0557], ["Ga", 0.5027, 0.8354, 0.0551], ["Ga", 0.5006, 0.3341, 0.0546], ["Ga", 0.667, 0.6669, 0.0549], ["Ga", 0.835, 0.0002, 0.0538], ["Ga", 0.6665, 0.1667, 0.0539], ["Ga", 0.8321, 0.499, 0.0543], ["Ga", 0.0001, 0.8343, 0.0548], ["Ga", 0.999, 0.3324, 0.0543], ["N", 0.0, 0.5, 0.0684], ["N", 0.1667, 0.8333, 0.0684], ["N", 0.0, 0.0, 0.0684], ["N", 0.1667, 0.3333, 0.0684], ["N", 0.3333, 0.6667, 0.0684], ["N", 0.3333, 0.1667, 0.0684], ["N", 0.5, 0.5, 0.0684], ["N", 0.6667, 0.8333, 0.0684], ["N", 0.5, 0.0, 0.0684], ["N", 0.6667, 0.3333, 0.0684], ["N", 0.8333, 0.6667, 0.0684], ["N", 0.8333, 0.1667, 0.0684], ["Ga", 0.0, 0.5, 0.1097], ["Ga", 0.1667, 0.8333, 0.1097], ["Ga", 0.0, 0.0, 0.1097], ["Ga", 0.1667, 0.3333, 0.1097], ["Ga", 0.3333, 0.6667, 0.1097], ["Ga", 0.3333, 0.1667, 0.1097], ["Ga", 0.5, 0.5, 0.1097], ["Ga", 0.6667, 0.8333, 0.1097], ["Ga", 0.5, 0.0, 0.1097], ["Ga", 0.6667, 0.3333, 0.1097], ["Ga", 0.8333, 0.6667, 0.1097], ["Ga", 0.8333, 0.1667, 0.1097], ["N", 0.1667, 0.6667, 0.1232], ["N", 0.3333, 1.0, 0.1232], ["N", 0.1667, 0.1667, 0.1232], ["N", 0.3333, 0.5, 0.1232], ["N", 0.5, 0.8333, 0.1232], ["N", 0.5, 0.3333, 0.1232], ["N", 0.6667, 0.6667, 0.1232], ["N", 0.8333, 1.0, 0.1232], ["N", 0.6667, 0.1667, 0.1232], ["N", 0.8333, 0.5, 0.1232], ["N", 0.0, 0.8333, 0.1232], ["N", 1.0, 0.3333, 0.1232], ["Ga", 0.1667, 0.6667, 0.1646], ["Ga", 0.3333, 1.0, 0.1646], ["Ga", 0.1667, 0.1667, 0.1646], ["Ga", 0.3333, 0.5, 0.1646], ["Ga", 0.5, 0.8333, 0.1646], ["Ga", 0.5, 0.3333, 0.1646], ["Ga", 0.6667, 0.6667, 0.1646], ["Ga", 0.8333, 1.0, 0.1646], ["Ga", 0.6667, 0.1667, 0.1646], ["Ga", 0.8333, 0.5, 0.1646], ["Ga", 0.0, 0.8333, 0.1646], ["Ga", 1.0, 0.3333, 0.1646], ["N", 0.0, 0.5, 0.1781], ["N", 0.1667, 0.8333, 0.1781], ["N", 0.0, 0.0, 0.1781], ["N", 0.1667, 0.3333, 0.1781], ["N", 0.3333, 0.6667, 0.1781], ["N", 0.3333, 0.1667, 0.1781], ["N", 0.5, 0.5, 0.1781], ["N", 0.6667, 0.8333, 0.1781], ["N", 0.5, 0.0, 0.1781], ["N", 0.6667, 0.3333, 0.1781], ["N", 0.8333, 0.6667, 0.1781], ["N", 0.8333, 0.1667, 0.1781], ["Ga", 0.0, 0.5, 0.2194], ["Ga", 0.1667, 0.8333, 0.2194], ["Ga", 0.0, 0.0, 0.2194], ["Ga", 0.1667, 0.3333, 0.2194], ["Ga", 0.3333, 0.6667, 0.2194], ["Ga", 0.3333, 0.1667, 0.2194], ["Ga", 0.5, 0.5, 0.2194], ["Ga", 0.6667, 0.8333, 0.2194], ["Ga", 0.5, 0.0, 0.2194], ["Ga", 0.6667, 0.3333, 0.2194], ["Ga", 0.8333, 0.6667, 0.2194], ["Ga", 0.8333, 0.1667, 0.2194], ["N", 0.1667, 0.6667, 0.233], ["N", 0.3333, 1.0, 0.233], ["N", 0.1667, 0.1667, 0.233], ["N", 0.3333, 0.5, 0.233], ["N", 0.5, 0.8333, 0.233], ["N", 0.5, 0.3333, 0.233], ["N", 0.6667, 0.6667, 0.233], ["N", 0.8333, 1.0, 0.233], ["N", 0.6667, 0.1667, 0.233], ["N", 0.8333, 0.5, 0.233], ["N", 0.0, 0.8333, 0.233], ["N", 1.0, 0.3333, 0.233], ["H", 0.3333, 1.0, 0.2545], ["H", 0.1667, 0.1667, 0.2545], ["H", 0.3333, 0.5, 0.2545], ["H", 0.5, 0.8333, 0.2545], ["H", 0.6667, 0.6667, 0.2545], ["H", 0.6667, 0.1667, 0.2545], ["H", 0.8333, 0.5, 0.2545], ["H", 0.0, 0.8333, 0.2545], ["H", 1.0, 0.3333, 0.2545], ["Y", 0.8369, 0.1479, 0.8103], ["Y", 0.334, 0.4558, 0.9298], ["O", 0.7575, 0.8801, 0.7291], ["O", 0.2911, 0.4851, 0.7408], ["O", 0.1712, 0.3496, 0.632], ["O", 0.2168, 0.2395, 0.9125], ["Y", 0.7991, 0.5595, 0.8732], ["O", 0.4998, 0.9601, 0.9603], ["O", 0.1169, 0.1778, 0.7435], ["O", 0.2152, 0.41, 0.8615], ["O", 0.1297, 0.4725, 0.6871], ["O", 0.9551, 0.3162, 0.905], ["Y", 0.579, 0.514, 0.808], ["Y", 0.0117, 0.6802, 0.9381], ["Y", 0.4773, 0.2442, 0.9226], ["O", 0.2948, 0.6188, 0.9148], ["O", 0.1614, 0.5068, 0.8079], ["O", 0.6171, 0.9517, 0.9116], ["Al", 0.1877, 0.3805, 0.8249], ["Y", 0.9949, 0.3287, 0.6558], ["O", 0.126, 0.7246, 0.8981], ["Y", 0.3403, 0.8747, 0.6543], ["O", 0.6624, 0.1156, 0.842], ["Y", 0.7567, 0.1185, 0.8833], ["O", 0.1141, 0.7936, 0.8207], ["O", 0.7464, 0.9365, 0.8533], ["Y", 0.3201, 0.5235, 0.6629], ["Y", 0.5303, 0.216, 0.8392], ["Al", 0.6397, 0.1514, 0.6525], ["O", 0.343, 0.8389, 0.6994], ["Y", 0.393, 0.0732, 0.7163], ["O", 0.65, 0.3113, 0.6324], ["Y", 0.4704, 0.4725, 0.7224], ["O", 0.6058, 0.0918, 0.7261], ["O", 0.2875, 0.0086, 0.9145], ["O", 0.6394, 0.0637, 0.7844], ["O", 0.8445, 0.3446, 0.7943], ["O", 0.9307, 0.0601, 0.8949], ["O", 0.9606, 0.5275, 0.8534], ["Y", 0.0829, 0.3401, 0.7263], ["O", 0.5557, 0.5679, 0.7631], ["O", 0.1544, 0.9479, 0.7146], ["O", 0.0506, 0.2045, 0.8274], ["O", 0.0136, 0.7051, 0.6787], ["Al", 0.7679, 0.1755, 0.7053], ["O", 0.3728, 0.8544, 0.803], ["O", 0.1133, 0.7054, 0.7662], ["O", 0.8472, 0.6872, 0.9631], ["O", 0.1633, 0.3461, 0.9616], ["O", 0.0122, 0.9311, 0.8585], ["Y", 0.9808, 0.9953, 0.7186], ["Al", 0.2189, 0.8636, 0.7875], ["O", 0.6355, 0.3152, 0.9602], ["Y", 0.3514, 0.5983, 0.7803], ["O", 0.1566, 0.8571, 0.6324], ["O", 0.8014, 0.6924, 0.801], ["Y", 0.9982, 0.5621, 0.8071], ["Y", 0.1542, 0.1769, 0.8691], ["Y", 0.6818, 0.6447, 0.934], ["O", 0.8083, 0.1387, 0.9583], ["O", 0.824, 0.5288, 0.9164], ["Y", 0.1992, 0.8883, 0.8636], ["Y", 0.5564, 0.86, 0.7121], ["O", 0.9749, 0.483, 0.6315], ["Y", 0.9781, 0.9022, 0.8121], ["O", 0.1844, 0.8541, 0.9622], ["Y", 0.4748, 0.3184, 0.6594], ["O", 0.6467, 0.4845, 0.6826], ["Al", 0.4779, 0.9342, 0.7728], ["Al", 0.8544, 0.9026, 0.8755], ["O", 0.7841, 0.7409, 0.8922], ["Y", 0.1123, 0.5141, 0.8831], ["Y", 0.0183, 0.1716, 0.9344], ["O", 0.6724, 0.8242, 0.6314], ["O", 0.9878, 0.5016, 0.9609], ["Y", 0.8434, 0.5053, 0.6632], ["O", 0.5081, 0.6612, 0.69], ["O", 0.5197, 0.0133, 0.6286], ["O", 0.8463, 0.6729, 0.6329], ["O", 0.316, 0.1221, 0.8553], ["O", 0.3407, 0.1657, 0.9621], ["O", 0.0503, 0.0119, 0.9585], ["Y", 0.3725, 0.8456, 0.9149], ["O", 0.4963, 0.5016, 0.6331], ["O", 0.3388, 0.3561, 0.6846], ["Y", 0.2971, 0.2132, 0.7737], ["O", 0.4925, 0.5464, 0.9634], ["O", 0.3329, 0.6916, 0.6333], ["O", 0.6461, 0.2311, 0.9003], ["O", 0.4513, 0.2703, 0.7372], ["O", 0.8649, 0.2985, 0.7329], ["O", 0.8809, 0.8534, 0.6768], ["Y", 0.6934, 0.7961, 0.7723], ["Y", 0.1369, 0.7494, 0.7192], ["O", 0.6629, 0.0236, 0.6776], ["O", 0.6836, 0.8396, 0.9599], ["O", 0.5227, 0.2827, 0.7955], ["O", 0.3866, 0.8653, 0.8686], ["O", 1.0, 0.9794, 0.6317], ["O", 0.8585, 0.9817, 0.7906], ["O", 0.3267, 0.3922, 0.8032], ["O", 0.1725, 0.0008, 0.7876], ["O", 0.4941, 0.8012, 0.7562], ["O", 0.934, 0.1569, 0.693], ["Al", 0.6557, 0.9727, 0.9474], ["O", 0.4664, 0.1207, 0.671], ["Y", 0.6687, 0.6728, 0.6616], ["Y", 0.5287, 0.8683, 0.8372], ["Y", 0.6787, 0.2569, 0.7637], ["O", 0.5321, 0.7015, 0.8109], ["O", 0.352, 0.965, 0.7576], ["Y", 0.8091, 0.3407, 0.9346], ["Y", 0.8311, 0.0003, 0.6546], ["Al", 0.2081, 0.0132, 0.9467], ["O", 0.5213, 0.4529, 0.9129], ["Al", 0.9952, 0.8245, 0.6518], ["O", 0.813, 0.1624, 0.6301], ["O", 0.7798, 0.2877, 0.6764], ["O", 0.6256, 0.4346, 0.8468]]}, "definitions": "The barrier for holes is the channel's valence edge less the insulator's, and that for electrons is the insulator's conduction edge less the channel's. By our own rule, the glass's valence edge passes over one filled level for every 20 anions, which in oxides usually puts it 0.2 to 0.7 eV under the highest, and with nitrogen can put it further. Its conduction edge passes over up to as many empty levels that are spread over fewer than ten atoms.", "run_times": ["r²SCAN and HSE06 on the channel's crystal (4 atoms): 11 s on 16 vCPUs (Intel Xeon).", "melt, quench and vibrations of the glass with PET-MAD, 6 runs (100 atoms): 1,628 to 1,835 s each on 4 vCPUs (AMD EPYC, Intel Xeon).", "r²SCAN relaxation of the glass in the DFT code, 6 runs (100 atoms): 88 to 340 s each on 16 vCPUs (AMD EPYC, Intel Xeon).", "levels of the glass in the DFT code, once with HSE06 and twice with dielectric-dependent PBE0, 6 runs (100 atoms): 212 to 380 s each on 16 vCPUs (AMD EPYC, Intel Xeon).", "melt and quench of the insulator on the channel with PET-MAD, 10 runs (287 atoms): 1,288 to 1,955 s each on 16 vCPUs (AMD EPYC).", "r²SCAN relaxation of the stack in the DFT code, 10 runs (377 atoms): 424 to 1,446 s each on 16 vCPUs (AMD EPYC, Intel Xeon)."]}